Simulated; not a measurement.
{"formula": "MgAl5", "space_group": "Amm2", "property": "plasma frequency and Fermi velocity", "method": {"name": "r²SCAN", "program": "The DFT code and BoltzTraP2 26.3.1", "known_error": "In our tests on 28 metals, its plasma frequencies missed the measured ones by 13% in the median and were mostly too high, most of all in the magnets Fe and FeSn, at 1.7 and 2.6 times the measured."}, "notes": ["BoltzTraP2 interpolated the bands from 6237 irreducible k-points. The sums over the Fermi surface are at 300 K, without spin–orbit coupling. The plasma frequency is Drude's, unscreened. All electrons are taken to have one mean free path λ, which isn't calculated. Correlations that make electrons heavier are left out."], "caution": "The crystal's structure or ground state is in some doubt; see the notes after the results.", "structure": {"cell": {"a": 4.737, "b": 2.863, "c": 14.944}, "sites": [["Mg", "2a", 0, 0, 0], ["Al", "2a", 0, 0, 0.3299], ["Al", "2a", 0, 0, 0.6706], ["Al", "2b", 0.5, 0, 0.1135], ["Al", "2b", 0.5, 0, 0.4396], ["Al", "2b", 0.5, 0, 0.7776]], "relaxed_in": "r²SCAN", "starting_structure": "a calculated one from the Alexandria database"}, "values": {"plasma_frequency_eV": 9.83, "rms_fermi_velocity_1e5_m_per_s": 12.9, "resistivity_times_mean_free_path_1e-16_ohm_m2": 6.95, "lowest_plasma_frequency_eV": 9.36, "highest_plasma_frequency_eV": 10.43, "resistivity_times_mean_free_path_along_best_axis_1e-16_ohm_m2": 6.29, "resistivity_times_mean_free_path_along_worst_axis_1e-16_ohm_m2": 7.72}, "ground_state": {"method": "r²SCAN", "program": "dft", "energy_above_hull_meV_per_atom": 57, "magnetic_order": "none"}, "notes_on_the_results": {"notes": ["The plasma frequency is 10.43 eV along a, 9.67 along b and 9.36 along c, with a root mean square of 9.83. On their own k-mesh, these sums have 0.38 states per eV and atom at the Fermi level.", "The resistivity times λ is 6.29 × 10⁻¹⁶ Ω m² along a, 6.98 along b and 7.72 along c, with a harmonic mean of 6.95.", "The remaining notes are on the crystal's structure and ground state.", "Only estimates put some other structures of this formula higher, so one may still be lower. They rest on stored DFT results in the DFT code's r²SCAN+rVV10, shifted by a fit to the scale of the DFT code's r²SCAN. Only the shift depends on structures that a learned potential relaxed."]}, "run_times": {"this_property": ["r²SCAN single point with band energies (6 atoms, 450 k-points, bands at 156 k-points): 13 s on 4 vCPUs (Intel Xeon).", "r²SCAN single point with band energies, 10 runs (6 atoms, 450 k-points): from 6 s (bands at 320 k-points) to 19 s (bands at 2,300 k-points) on 16 vCPUs (AMD EPYC), summing to 1.8 min.", "BoltzTraP2, band interpolation and Boltzmann transport, 4 runs (6 atoms, 7 bands): from 13 s (156 irreducible k-points) to 50 s (2,300 irreducible k-points) on 4 vCPUs (AMD EPYC), summing to 98 s.", "BoltzTraP2, band interpolation and Boltzmann transport (6 atoms, 7 bands, 6,237 irreducible k-points): 2.4 min on 32 vCPUs (AMD EPYC).", "Together these used 1.9 vCPU-hours."]}}